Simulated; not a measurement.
{"formula": "Ca2YbRuO6", "space_group": "P2_1/c", "property": "band gap", "method": {"name": "HSE06, without phonons or spin–orbit coupling", "program": "dft", "known_error": "In our one test on a magnet of a 4d or 5d metal HSE06's gap was about 2 eV wider than the measured one, and in 44 magnetic insulators of 3d metals it missed by 0.7 eV on average."}, "notes": ["Spin–orbit coupling, which is left out, splits a partly filled f shell, and may change this gap markedly.", "Coordinates of k are in the reciprocal axes of the conventional cell.", "The remaining notes are on the crystal's structure and ground state.", "r²SCAN binds trivalent Yb too weakly, by about 0.6 eV for each Yb atom beyond its usual error, and divalent YbCl₂ by 0.4, in our tests against measurement. It also puts Yb's filled 4f levels too high, which narrows the gap of a compound of divalent Yb or closes it.", "The magnetic orders were compared without spin–orbit coupling, which is strong on Ru, and can change which is lowest.", "r²SCAN can choose the wrong magnetic order, or give one to a crystal that really has none."], "values": {"band_gap_eV": 2.46, "gap_type": "indirect", "valence_top_at": "zone-boundary point k = (0.5, 0.5, 0)", "conduction_bottom_at": "Γ", "least_direct_gap_eV": 2.63, "least_direct_gap_at": "zone-boundary point k = (0, 0, 0.5)", "band_gap_with_spin_orbit_eV": null}, "structure": {"cell": {"a": 5.507, "b": 5.728, "c": 9.623, "beta": 124.75}, "sites": [["Ca", "4e", 0.264, 0.0568, 0.7486], ["Yb", "2a", 0, 0, 0], ["Ru", "2d", 0.5, 0, 0.5], ["O", "4e", 0.1602, 0.0397, 0.2658], ["O", "4e", 0.2653, 0.6872, 0.052], ["O", "4e", 0.3762, 0.2165, 0.0582]], "relaxed_in": "r²SCAN", "starting_structure": "a calculated one from the Open Quantum Materials Database"}, "ground_state": {"method": "r²SCAN", "program": "dft", "energy_above_hull_meV_per_atom": 0, "band_gap_eV": 0.68, "band_gap_with_spin_orbit_eV": 0.62, "magnetic_order": "antiferromagnetic"}, "notes_on_the_results": {"notes": ["HSE06 with spin–orbit coupling isn't set up here for magnets. The change that the coupling makes in r²SCAN would leave a gap of 2.40 eV, but what it does to this partly filled shell there needn't hold in HSE06.", "The remaining notes are on the crystal's structure and ground state.", "A run with spin–orbit coupling can settle in several states, so it was started both afresh and from the saved density of a run without the coupling. The start from the density gives the values with the coupling, since it ended 8 meV per Yb atom below the fresh start, which had a gap of 0.54 eV. These starts can't rule out a still lower state. Each run that read the density was on the DFT code, and its time includes a repeat of the run that saved it."]}, "run_times": {"this_property": ["HSE06 single point with band energies (20 atoms, 36 k-points, bands at 8 k-points, spin-polarised): 13 min on 16 vCPUs (AMD EPYC)."]}}